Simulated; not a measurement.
{"formula": "Pd6Cu2Ag", "space_group": "P-6m2", "property": "Bader charges", "method": {"name": "r²SCAN, with Bader's analysis of the density", "program": "our DFT code", "known_error": "In our tests on over 100 crystals, our DFT code's and VASP's mean charges of an element differed by 0.01 e in the median, and by about 0.3 e at most, in perchlorates, where our DFT code's match a calculation with all the electrons."}, "notes": ["Sites are numbered by element in the order of the structure's list, and are given only where an element's atoms differ by 0.05 e or more.", "A Bader charge is not an oxidation state: in a salt it's usually smaller, and in an alloy it also counts how the atoms share the space.", "Our own script averages the atoms' charges, and gives any maximum of the density on a bond between two like atoms of a non-metal or metalloid to those atoms.", "Electrons between the atoms, as in an electride, count as an atom's unless the density has a maximum there."], "values": {"mean_charges_e": {"Pd": -0.1, "Cu": 0.24, "Ag": 0.12}, "charges_of_unlike_sites_e": {"Pd1": -0.11, "Pd2": -0.12, "Pd3": -0.07}, "mean_basin_volumes_Å3": {"Pd": 15.6, "Cu": 11.6, "Ag": 15.0}}, "structure": {"cell": {"a": 2.732, "c": 20.412}, "sites": [["Pd", "2g", 0, 0, 0.2312], ["Pd", "2g", 0, 0, 0.4352], ["Pd", "2h", "1/3", "2/3", 0.1166], ["Cu", "2h", "1/3", "2/3", 0.3333], ["Ag", "1a", 0, 0, 0]], "relaxed_in": "r²SCAN", "starting_structure": "a calculated one from the Alexandria database"}, "ground_state": {"method": "r²SCAN", "program": "our DFT code", "energy_above_hull_meV_per_atom": 74, "magnetic_order": "none"}, "run_times": {"this_property": ["Our DFT code, r²SCAN single point with Bader charges (9 atoms, 972 k-points): 87 s on 4 vCPUs (Intel Xeon)."]}}